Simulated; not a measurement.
{"step": "MoOF4* → MoF4* + O*", "face": "Mo(111)", "about": "Part of a network of reactions for the thermal atomic layer deposition of Mo on itself. The slab was cut from the crystal at rev-vdW-DF2's lattice (a = 3.149 Å), and is 9.7 Å thick, with its lowest 50% of atoms held. In rev-vdW-DF2 its surface energy is 8% above that of the lowest face that was tried, (110). In rev-vdW-DF2's tests of this slab with Cl, CO and an adatom, a finer k-mesh than the energies' moved an energy of adsorption by up to 0.03 eV (1.5%), a wider cell (where the site was the same) by 0.010 eV (0.6%), and more held layers by 0.06 eV (3.7%), where the percentages are of those energies' mean size.", "method": "Plane-wave PAW DFT in our DFT code. rev-vdW-DF2 made the structures and vibrations, from starts that learned potentials proposed, and r²SCAN+rVV10, optB88-vdW and RPBE are single points on those structures. optB88-vdW is close kin to rev-vdW-DF2, so their agreement shows little, and RPBE has no dispersion, so it binds large fragments too weakly. A star marks what is adsorbed. Each fragment is alone in its cell on a clean face, where a film that grows is crowded and rough. Energies are electronic, with no zero-point energy unless they say so. The slab is Mo84, with its lowest 42 atoms held, in a cell of 1.20 nm² by 25 Å, with a dipole correction. Its k-mesh is 2×2 shifted for structures and 3×3 shifted for energies, which are extrapolated from a Gaussian smearing of 0.2 eV. Each energy had a search for lower electronic states. rev-vdW-DF2's also tested for a magnet, and the other methods have spin only where it found one. Wavenumbers are with the slab held still, so by the reduced mass the stretch of a bond to one of its atoms is too low, by up to about half where that atom is much the lighter. Reactants and products are each at their lowest found, and apart, from runs that aren't among those timed here. For a metal complex that any cycle doses, a whole silane, H2, O2, O3 and N2O, that is only among the forms in which it lands from the gas. Free molecules and solids were relaxed in rev-vdW-DF2 too, in cells and meshes of their own, and each method has one cutoff for them and the slab. Atoms count as bonded within 1.22 times the sum of their covalent radii plus 0.1 Å, and hollows of different stacking aren't told apart.", "search": "The learned potential PET-MAD began 18 scans and 40 guesses with the bonds half made, and refined the lowest, which it also tried at 24 other places. Another learned potential climbed from 32 copies of the lowest tops. DFT tried 4 of the lowest paths, and a lower one may exist. Moves between sites and conformers are taken to be faster than the step. One calculator jumped between all these structures, which is the likely cause of any warning on its trajectory's energy.", "known_errors": ["Against 15 barriers of small molecules on Ru, Rh, Ir and NiAl, derived from measurements (three are those of functionals that match molecular beams, one of them RPBE), the mean absolute error was 0.41 eV (46% of the mean size) in rev-vdW-DF2, 0.50 (55%) in r²SCAN+rVV10, 0.35 (39%) in optB88-vdW and 0.16 (18%) in RPBE. On average rev-vdW-DF2 put the 7 from the gas 0.56 eV (77%) too low, the 5 splittings on the surface 0.29 eV (31%) too low and the 3 recombinations 0.28 eV (22%) too high. In rev-vdW-DF2, 29 differences between them of over 0.2 eV (0.87 on average) were 58% off, and 86% had the right sign. So rev-vdW-DF2 missed our pass mark (0.2 eV and 25%, with differences under 50% off and 85% right in sign). RPBE met it. Trends between faces are barely tested. No measured case had a halogen, a precursor or a large ligand, or was on Mo or a silicide.", "In all 26 whole reactions that were checked against tabulated enthalpies (of metal halides, carbonyls and RuO₄), all four methods put the way from the gaseous precursor to the film too far uphill, by a mean 1.6 to 1.9 eV a molecule (47% to 57% of the mean size). Their spread doesn't show this error, and how it's shared among the steps is unknown.", "A random 162 steps were searched again on PET-MAD alone, about three times as hard and from another seed. In rev-vdW-DF2 its top was over 0.1 eV lower (about 14% of a typical barrier) in 24, and that much higher in 11. Only 10 of the lower ones were converged saddles that lead to the products, and those were at most 0.5 eV lower.", "As a test of the program alone, VASP made r²SCAN+rVV10 single points on the same structures for 1099 steps of smaller fragments without spin. Its barriers differed from our DFT code's by a mean 0.004 eV (0.6% of their mean size), and by at most 0.03."], "outcome": "The top is a saddle that was converged on DFT's forces, with a negative curvature along its mode. DFT relaxations from its two sides gave the structures before and after it. Those could stop at 0.05 eV/Å, so either may be a shelf and no true minimum.", "top_above_the_reactants_eV": {"rev-vdW-DF2": 0.81, "r²SCAN+rVV10": 0.87, "optB88-vdW": 0.78, "RPBE": 0.78, "range": "0.09 eV, 11% of their mean size (0.09 eV without RPBE)"}, "top_above_the_free_molecule_eV": {"rev-vdW-DF2": -3.86, "r²SCAN+rVV10": -4.54, "optB88-vdW": -3.93, "RPBE": -2.41, "range": "2.13 eV, 58% of their mean size (0.68 eV without RPBE)", "signs": "agree"}, "rates": {"about": "By transition-state theory, at kT/h over the highest in free energy of the top and the two sides, with no tunnelling, diffusion or count of equivalent paths. Where two fragments meet, a constant is per site, and is to be multiplied by both coverages. The adsorbate's atoms vibrate harmonically on a rigid slab, with imaginary modes and those under 50 cm⁻¹ raised to that, which understates the entropy of what is loosely bound.", "°C": [200, 300, 400], "forward": {"rev-vdW-DF2_zero_point_change_to_the_top_eV": -0.04, "rev-vdW-DF2_prefactor_over_the_top_at_300_°C_per_s": "1.5e+13", "log10_rate_constant_per_s": {"rev-vdW-DF2": [4.9, 6.4, 7.4], "r²SCAN+rVV10": [4.3, 5.9, 7.0], "optB88-vdW": [5.2, 6.6, 7.6], "RPBE": [5.3, 6.7, 7.7], "range": [1.0, 0.8, 0.7], "range_without_RPBE": [0.9, 0.7, 0.6]}}, "from_the_gas": {"about": "Of an ideal gas that is trapped at every collision, and then either leaves or takes this step, on 15 sites a nm².", "collisions_per_site_and_s_at_10_Pa": [5900.0, 5400.0, 4900.0], "log10_chance_per_collision": {"rev-vdW-DF2": [0.0, 0.0, 0.0], "r²SCAN+rVV10": [0.0, 0.0, 0.0], "optB88-vdW": [0.0, 0.0, 0.0], "RPBE": [0.0, 0.0, 0.0], "range": [0.0, 0.0, 0.0], "range_without_RPBE": [0.0, 0.0, 0.0]}}}, "in_rev-vdW-DF2": {"apart": {"MoOF4*": "Mo to 7 Mo; F to 1 Mo (×2); F to 2 Mo; O to 2 Mo", "O*": "O to 4 Mo"}, "along_the_path": {"before": {"eV_against_the_top_on_the_structures_mesh": -0.8, "parting_Mo1–O6_Å": 2.02, "bonded": "Mo to 7 Mo; F to 1 Mo (×2); F to 2 Mo; O to 2 Mo"}, "top": {"eV_against_the_top_on_the_structures_mesh": 0.0, "parting_Mo1–O6_Å": 2.81, "bonded": "Mo to 7 Mo; F to 1 Mo (×2); F to 2 Mo; O to 3 Mo"}, "after": {"eV_against_the_top_on_the_structures_mesh": -1.69, "parting_Mo1–O6_Å": 3.61, "bonded": "Mo to 7 Mo; F to 1 Mo (×3); F to 2 Mo; O to 4 Mo"}}, "at_the_top": {"bonds_to_the_slab_Å": {"Mo1–Mo(s)": [2.64, 2.84, 2.94, 3.02, 3.09, 3.2, 3.4], "F3–Mo(s)": [2.06], "F4–Mo(s)": [2.03], "F5–Mo(s)": [2.2, 2.26], "O6–Mo(s)": [1.97, 2.16, 2.35]}, "own_bonds_Å": {"Mo1–F2": 1.9, "Mo1–F3": 2.1, "Mo1–F4": 2.1, "Mo1–F5": 2.17}, "bader_charge_e": -2.3, "bader_charges_e": {"Mo1": 1.35, "F2": -0.58, "F3": -0.67, "F4": -0.67, "F5": -0.7, "O6": -1.04}, "work_function_eV": {"clean": 4.27, "with_it": 5.16}, "d_band_centre_of_the_bonded_atoms_when_clean_eV": -0.16, "largest_move_of_a_slab_atom_Å": 0.25, "wavenumbers_cm-1": "219i 69 83 119 127 153 170 193 205 226 302 316 343 372 414 452 523 592", "structure_Å": "Mo1 0.00 0.00 1.28; F2 -0.30 -0.66 3.03; F3 -0.48 1.90 2.03; F4 1.97 -0.05 2.00; F5 -2.17 -0.11 1.39; O6 0.27 -2.78 1.01; Mo(s) 0.06 0.23 -1.55; Mo(s) 1.74 2.14 -0.71; Mo(s) -2.47 0.71 -0.63; Mo(s) 0.98 -2.14 -0.72; Mo(s) -1.48 -1.87 0.15; Mo(s) -0.70 2.71 0.15; Mo(s) 2.69 -0.19 0.10; Mo(s) 1.54 -4.54 0.08"}}, "notes": ["MoF4* has no energy, as it relaxed to MoF3* + F*.", "Past the top further bonds part, to give MoF3* + F* + O*, so the path doesn't end at the equation's products, and any backward rate follows only from detailed balance."], "doubts": ["Some of these results are doubtful; see the notes after them."], "notes_on_the_results": {"doubts": ["On PET-MAD the molecule broke as it landed in 25 of 112 tries, so it probably also has a faster way to split than this one."]}, "run_times": ["a search for a fragment's poses with the learned potential PET-MAD (90 atoms): 1,606 s on 16 vCPUs (Intel Xeon).", "a search for a step's saddles with the learned potential PET-MAD (90 atoms): 2,203 s on 16 vCPUs (AMD EPYC).", "rev-vdW-DF2 search for a saddle and its ends in our DFT code, with the learned potential PET-MAD choosing the steps, 2 runs (90 atoms): 764 to 3,761 s each on 16 vCPUs (AMD EPYC, Intel Xeon).", "rev-vdW-DF2 relaxation of a slab in our DFT code (84 atoms): 71 s on 16 vCPUs (Intel Xeon).", "rev-vdW-DF2 single point on a slab in our DFT code, with a search for lower electronic states, 3 runs (84 to 90 atoms): 55 to 929 s each on 16 vCPUs (AMD EPYC, Intel Xeon).", "r²SCAN+rVV10 single point on a slab in our DFT code, with a search for lower electronic states, 2 runs (84 to 90 atoms): 183 to 1,974 s each on 16 vCPUs (AMD EPYC, Intel Xeon).", "optB88-vdW single point on a slab in our DFT code, with a search for lower electronic states, 2 runs (84 to 90 atoms): 70 to 81 s each on 16 vCPUs (AMD EPYC, Intel Xeon).", "RPBE single point on a slab in our DFT code, with a search for lower electronic states, 2 runs (84 to 90 atoms): 96 to 168 s each on 16 vCPUs (AMD EPYC, Intel Xeon).", "searches for saddles and their ends with a learned potential, and not DFT (90 atoms): 44 s on one shared H100.", "rev-vdW-DF2 force constants of an adsorbate by finite differences in our DFT code (90 atoms): 1,353 s on 16 vCPUs (Intel Xeon)."]}